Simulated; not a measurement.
{"step": "H2O* → OH* + H*", "face": "Al₃Ti(110)", "about": "Part of a network of reactions for the thermal atomic layer deposition of Al3Ti on itself. The slab was cut from the crystal at rev-vdW-DF2's lattice (a = 3.833, c = 8.610 Å), and is 8.1 Å thick, with its lowest 57% of atoms held and Al outermost. In rev-vdW-DF2 it had the lowest surface energy of 23 endings of 9 low-index faces that aren't polar, each in its smallest cell, at chemical potentials midway between those of the film's equilibria with its two neighbouring solids. In rev-vdW-DF2's tests of this slab with Cl, CO and an adatom, a finer k-mesh than the energies' moved an energy of adsorption by up to 0.03 eV (1.9%), a wider cell (where the site was the same) by 0.007 eV (0.5%), and more held layers by 0.07 eV (4.5%), where the percentages are of those energies' mean size.", "method": "Plane-wave PAW DFT in our DFT code. rev-vdW-DF2 made the structures and vibrations, from starts that learned potentials proposed, and r²SCAN+rVV10, optB88-vdW and RPBE are single points on those structures. optB88-vdW is close kin to rev-vdW-DF2, so their agreement shows little, and RPBE has no dispersion, so it binds large fragments too weakly. A star marks what is adsorbed. Each fragment is alone in its cell on a clean face, where a film that grows is crowded and rough. Energies are electronic, with no zero-point energy unless they say so. The slab is Al66Ti18, with its lowest 48 atoms held, in a cell of 1.40 nm² by 22.5 Å, with a dipole correction. Its k-mesh is 2×2 shifted for structures and 3×3 shifted for energies, which are extrapolated from a Gaussian smearing of 0.2 eV. Each energy had a search for lower electronic states. rev-vdW-DF2's also tested for a magnet, and the other methods have spin only where it found one. Wavenumbers are with the slab held still, so by the reduced mass the stretch of a bond to one of its atoms is too low, by up to about half where that atom is much the lighter. Reactants and products are each at their lowest found, and apart, from runs that aren't among those timed here. Free molecules and solids were relaxed in rev-vdW-DF2 too, in cells and meshes of their own, and each method has one cutoff for them and the slab. Atoms count as bonded within 1.22 times the sum of their covalent radii plus 0.1 Å, and hollows of different stacking aren't told apart.", "search": "The learned potential PET-MAD began 18 scans and 40 guesses with the bonds half made, and refined the lowest, which it also tried at 24 other places. Another learned potential climbed from 32 copies of the lowest tops. DFT tried 3 of the lowest paths, and a lower one may exist. Moves between sites and conformers are taken to be faster than the step. One calculator jumped between all these structures, which is the likely cause of any warning on its trajectory's energy.", "known_errors": ["Against 15 barriers of small molecules on Ru, Rh, Ir and NiAl, derived from measurements (three are those of functionals that match molecular beams, one of them RPBE), the mean absolute error was 0.41 eV (46% of the mean size) in rev-vdW-DF2, 0.50 (55%) in r²SCAN+rVV10, 0.35 (39%) in optB88-vdW and 0.16 (18%) in RPBE. On average rev-vdW-DF2 put the 7 from the gas 0.56 eV (77%) too low, the 5 splittings on the surface 0.29 eV (31%) too low and the 3 recombinations 0.28 eV (22%) too high. In rev-vdW-DF2, 29 differences between them of over 0.2 eV (0.87 on average) were 58% off, and 86% had the right sign. So rev-vdW-DF2 missed our pass mark (0.2 eV and 25%, with differences under 50% off and 85% right in sign). RPBE met it. Trends between faces are barely tested. No measured case had a halogen, a precursor or a large ligand, or was on Mo or a silicide.", "A random 162 steps were searched again on PET-MAD alone, about three times as hard and from another seed. In rev-vdW-DF2 its top was over 0.1 eV lower (about 14% of a typical barrier) in 24, and that much higher in 11. Only 10 of the lower ones were converged saddles that lead to the products, and those were at most 0.5 eV lower.", "As a test of the program alone, VASP made r²SCAN+rVV10 single points on the same structures for 1099 steps of smaller fragments without spin. Its barriers differed from our DFT code's by a mean 0.004 eV (0.6% of their mean size), and by at most 0.03."], "outcome": "The top is a saddle that was converged on DFT's forces, with a negative curvature along its mode. DFT relaxations from its two sides gave the structures before and after it. Those could stop at 0.05 eV/Å, so either may be a shelf and no true minimum.", "top_above_the_reactants_eV": {"rev-vdW-DF2": 0.56, "r²SCAN+rVV10": 0.62, "optB88-vdW": 0.55, "RPBE": 0.65, "range": "0.10 eV, 17% of their mean size (0.07 eV without RPBE)"}, "top_above_the_free_molecule_eV": {"rev-vdW-DF2": 0.05, "r²SCAN+rVV10": 0.02, "optB88-vdW": 0.04, "RPBE": 0.43, "range": "0.41 eV, 304% of their mean size (0.03 eV without RPBE)", "signs": "too near zero to tell"}, "reaction_energy_eV": {"rev-vdW-DF2": -0.92, "r²SCAN+rVV10": -0.95, "optB88-vdW": -0.99, "RPBE": -0.69, "range": "0.30 eV, 34% of their mean size (0.07 eV without RPBE)", "signs": "agree"}, "rates": {"about": "By transition-state theory, at kT/h over the highest in free energy of the top and the two sides, with no tunnelling, diffusion or count of equivalent paths. Where two fragments meet, a constant is per site, and is to be multiplied by both coverages. The adsorbate's atoms vibrate harmonically on a rigid slab, with imaginary modes and those under 50 cm⁻¹ raised to that, which understates the entropy of what is loosely bound.", "°C": [200, 300, 400], "forward": {"rev-vdW-DF2_zero_point_change_to_the_top_eV": -0.18, "rev-vdW-DF2_prefactor_over_the_top_at_300_°C_per_s": "1.4e+12", "log10_rate_constant_per_s": {"rev-vdW-DF2": [8.1, 8.8, 9.3], "r²SCAN+rVV10": [7.5, 8.3, 8.9], "optB88-vdW": [8.2, 8.9, 9.4], "RPBE": [7.1, 8.0, 8.7], "range": [1.1, 0.9, 0.7], "range_without_RPBE": [0.7, 0.6, 0.5]}}, "backward": {"rev-vdW-DF2_zero_point_change_to_the_top_eV": -0.07, "rev-vdW-DF2_prefactor_over_the_top_at_300_°C_per_s": "2.2e+13", "log10_rate_constant_per_s": {"rev-vdW-DF2": [-1.7, 1.0, 2.9], "r²SCAN+rVV10": [-2.7, 0.2, 2.2], "optB88-vdW": [-2.3, 0.5, 2.5], "RPBE": [-0.3, 2.2, 3.9], "range": [2.4, 2.0, 1.7], "range_without_RPBE": [1.0, 0.8, 0.7]}}, "from_the_gas": {"about": "Of an ideal gas that is trapped at every collision, and then either leaves or takes this step, on 15 sites a nm².", "collisions_per_site_and_s_at_10_Pa": [19000.0, 17000.0, 16000.0], "log10_chance_per_collision": {"rev-vdW-DF2": [-2.2, -2.2, -2.2], "r²SCAN+rVV10": [-1.9, -2.0, -2.0], "optB88-vdW": [-2.0, -2.1, -2.1], "RPBE": [-6.2, -5.5, -5.0], "range": [4.3, 3.5, 3.0], "range_without_RPBE": [0.3, 0.2, 0.2]}}}, "in_rev-vdW-DF2": {"apart": {"H2O*": "O to 1 Al", "H*": "H to 2 Al and 1 Ti", "OH*": "O to 2 Al"}, "along_the_path": {"before": {"eV_against_the_top_on_the_structures_mesh": -0.56, "parting_O1–H3_Å": 0.98, "bonded": "O to 1 Al"}, "top": {"eV_against_the_top_on_the_structures_mesh": 0.0, "parting_O1–H3_Å": 1.33, "bonded": "O to 1 Al; H to 2 Al"}, "after": {"eV_against_the_top_on_the_structures_mesh": -1.17, "parting_O1–H3_Å": 2.54, "bonded": "O to 1 Al; H to 2 Al and 1 Ti"}}, "at_the_top": {"bonds_to_the_slab_Å": {"O1–Al(s)": [1.88], "H3–Al(s)": [2.0, 2.02]}, "own_bonds_Å": {"O1–H2": 0.98}, "bader_charge_e": -0.93, "bader_charges_e": {"O1": -1.27, "H2": 0.55, "H3": -0.22}, "work_function_eV": {"clean": 4.3, "with_it": 4.27}, "largest_move_of_a_slab_atom_Å": 0.2, "wavenumbers_cm-1": "1266i 102 165 383 450 622 789 1114 3596", "structure_Å": "O1 0.00 0.00 1.84; H2 -0.48 -0.77 2.21; H3 0.96 -0.44 1.03; Al(s) -0.54 0.58 0.14; Al(s) 2.36 0.49 -0.05"}}, "notes": ["No barrier was sought between the gas and its adsorbed state."], "run_times": ["a search for a fragment's poses with the learned potential PET-MAD (87 atoms): 141 s on 16 vCPUs (AMD EPYC).", "a search for a step's saddles with the learned potential PET-MAD (87 atoms): 586 s on 16 vCPUs (AMD EPYC).", "rev-vdW-DF2 search for a saddle and its ends in our DFT code, with the learned potential PET-MAD choosing the steps (87 atoms): 403 s on 16 vCPUs (AMD EPYC).", "rev-vdW-DF2 relaxation of a slab in our DFT code (84 atoms): 22 s on 16 vCPUs (AMD EPYC).", "rev-vdW-DF2 single point on a slab in our DFT code, with a search for lower electronic states, 3 runs (84 to 87 atoms): 23 to 285 s each on 16 vCPUs (AMD EPYC).", "r²SCAN+rVV10 single point on a slab in our DFT code, with a search for lower electronic states, 2 runs (84 to 87 atoms): 110 to 188 s each on 16 vCPUs (AMD EPYC, Intel Xeon).", "optB88-vdW single point on a slab in our DFT code, with a search for lower electronic states, 2 runs (84 to 87 atoms): 43 to 54 s each on 16 vCPUs (AMD EPYC, Intel Xeon).", "RPBE single point on a slab in our DFT code, with a search for lower electronic states, 2 runs (84 to 87 atoms): 31 to 53 s each on 16 vCPUs (AMD EPYC, Intel Xeon).", "searches for saddles and their ends with a learned potential, and not DFT (87 atoms): 12 s on one shared H100.", "rev-vdW-DF2 force constants of an adsorbate by finite differences in our DFT code (87 atoms): 253 s on 16 vCPUs (AMD EPYC)."]}